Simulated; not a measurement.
{"formula": "WMo3S8", "space_group": "P-6m2", "property": "infrared spectrum", "method": {"name": "r²SCAN+rVV10, from the harmonic vibrations at Γ and the Born charges, with the response to a field in r²SCAN", "program": "dft", "known_error": "In our tests of r²SCAN on 200 measured infrared and Raman lines of 41 crystals, half of the frequencies were within 1.6% and nine in ten within 7%, soft ones worst, but no intensity was compared with a measurement."}, "notes": ["By symmetry, the optical modes are 5A1′ + 5E″, seen in Raman spectra alone; 6A2″, seen in infrared spectra alone; and 6E′, seen in both Raman and infrared spectra.", "Only a few kinds of bond are examined in naming a mode's motion, so it may also stretch others.", "The lines are at their harmonic, transverse frequencies. Stability away from Γ wasn't calculated. Intensities are areas, averaged over directions and for a mole of the formula as it's written. A relative one has the largest as 100, and is null where symmetry forbids the line. Brackets give the direction of the field that is absorbed. Only the main shares of the kinetic energy are given.", "The values leave out spin–orbit coupling."], "caution": "Some of these results are doubtful; see the notes after them.", "values": {"infrared_active_lines": 12, "strongest_line_cm-1": 384, "its_intensity_km_per_mol": 79.5, "total_intensity_km_per_mol": 144, "highest_polar_longitudinal_frequency_cm-1": 473, "lines": [{"frequency_cm-1": 19, "symmetry": "E′ (⊥ c)", "relative_intensity": 0, "raman_active": true, "kinetic_energy": "W 40%, S 32%, Mo 28%"}, {"frequency_cm-1": 22, "symmetry": "E″", "relative_intensity": null, "raman_active": true, "kinetic_energy": "Mo 60%, S 40%"}, {"frequency_cm-1": 30, "symmetry": "E′ (⊥ c)", "relative_intensity": 0, "raman_active": true, "kinetic_energy": "Mo 53%, S 38%"}, {"frequency_cm-1": 34, "symmetry": "A2″ (∥ c)", "relative_intensity": 0, "raman_active": false, "kinetic_energy": "W 41%, S 32%, Mo 28%"}, {"frequency_cm-1": 38, "symmetry": "A1′", "relative_intensity": null, "raman_active": true, "kinetic_energy": "Mo 60%, S 40%"}, {"frequency_cm-1": 52, "symmetry": "A2″ (∥ c)", "relative_intensity": 0, "raman_active": false, "kinetic_energy": "Mo 54%, S 37%"}, {"frequency_cm-1": 285, "symmetry": "E″", "relative_intensity": null, "raman_active": true, "kinetic_energy": "S 100%"}, {"frequency_cm-1": 286, "symmetry": "E′ (⊥ c)", "relative_intensity": 0, "raman_active": true, "kinetic_energy": "S 100%"}, {"frequency_cm-1": 287, "symmetry": "E″", "relative_intensity": null, "raman_active": true, "kinetic_energy": "S 100%"}, {"frequency_cm-1": 297, "symmetry": "E″", "relative_intensity": null, "raman_active": true, "kinetic_energy": "S 100%", "motion": "stretches W–S"}, {"frequency_cm-1": 355, "symmetry": "E′ (⊥ c)", "relative_intensity": 9, "raman_active": true, "kinetic_energy": "S 74%, W 26%", "motion": "stretches W–S"}, {"frequency_cm-1": 384, "symmetry": "E′ (⊥ c)", "relative_intensity": 46, "raman_active": true, "kinetic_energy": "S 60%, Mo 40%", "motion": "stretches Mo–S"}, {"frequency_cm-1": 384, "symmetry": "E″", "relative_intensity": null, "raman_active": true, "kinetic_energy": "S 60%, Mo 40%", "motion": "stretches Mo–S"}, {"frequency_cm-1": 384, "symmetry": "E′ (⊥ c)", "relative_intensity": 100, "raman_active": true, "kinetic_energy": "S 60%, Mo 40%", "motion": "stretches Mo–S"}, {"frequency_cm-1": 410, "symmetry": "A1′", "relative_intensity": null, "raman_active": true, "kinetic_energy": "S 100%", "motion": "stretches Mo–S"}, {"frequency_cm-1": 413, "symmetry": "A2″ (∥ c)", "relative_intensity": 0, "raman_active": false, "kinetic_energy": "S 100%", "motion": "stretches Mo–S"}, {"frequency_cm-1": 415, "symmetry": "A1′", "relative_intensity": null, "raman_active": true, "kinetic_energy": "S 100%", "motion": "stretches Mo–S"}, {"frequency_cm-1": 424, "symmetry": "A1′", "relative_intensity": null, "raman_active": true, "kinetic_energy": "S 100%", "motion": "stretches W–S"}, {"frequency_cm-1": 440, "symmetry": "A2″ (∥ c)", "relative_intensity": 4, "raman_active": false, "kinetic_energy": "S 75%, W 25%", "motion": "stretches W–S"}, {"frequency_cm-1": 471, "symmetry": "A2″ (∥ c)", "relative_intensity": 22, "raman_active": false, "kinetic_energy": "S 60%, Mo 40%", "motion": "stretches Mo–S"}, {"frequency_cm-1": 473, "symmetry": "A1′", "relative_intensity": null, "raman_active": true, "kinetic_energy": "S 61%, Mo 39%", "motion": "stretches Mo–S"}, {"frequency_cm-1": 473, "symmetry": "A2″ (∥ c)", "relative_intensity": 0, "raman_active": false, "kinetic_energy": "S 61%, Mo 39%", "motion": "stretches Mo–S"}]}, "structure": {"cell": {"a": 3.172, "c": 24.897}, "sites": [["W", "1a", 0, 0, 0], ["Mo", "1b", 0, 0, 0.5], ["Mo", "2h", "1/3", "2/3", 0.2503], ["S", "2g", 0, 0, 0.1878], ["S", "2g", 0, 0, 0.3128], ["S", "2h", "1/3", "2/3", 0.0627], ["S", "2h", "1/3", "2/3", 0.4375]], "relaxed_in": "r²SCAN+rVV10", "starting_structure": "a calculated one from the Alexandria database"}, "ground_state": {"method": "r²SCAN+rVV10", "program": "dft", "energy_above_hull_meV_per_atom": 0, "magnetic_order": "none"}, "notes_on_the_results": {"notes": ["The Born charges, as means over directions and each element's atoms, are −0.40 for W, −0.74 for Mo and 0.33 for S.", "The lowest vibration at Γ, at 19 cm⁻¹, is too near zero to tell whether the crystal would distort.", "The remaining notes are on the crystal's structure and ground state.", "The crystal's relaxation began in space group P3m1 with 12 atoms in the primitive cell, and ended within 0.03 Å of the higher symmetry of space group P-6m2.", "At its size, the gap in r²SCAN+rVV10 is typically 20 to 40% too narrow, by our tests, and can be under half the real one."]}, "run_times": {"this_property": ["r²SCAN+rVV10 finite-difference Γ-point phonons with their ground state (12 atoms, 162 k-points): 67 s on 16 vCPUs (AMD EPYC).", "r²SCAN DFPT permittivity and Born charges with their ground state (12 atoms, 162 k-points, further k-points of its own for the field's response): 25 s on 16 vCPUs (AMD EPYC).", "Together these used 25 vCPU-minutes."]}}